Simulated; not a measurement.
{"property": "capture of carriers at a defect's level", "host": "β-Ga₂O₃", "formula": "Ga2O3", "space_group": "C2/m", "defect": "Li on a site of Ga next to a vacancy of O", "symbol": "Li_Ga–v_O", "level": "(-1/-2)", "lies_on": "site 2 of Ga's 2 kinds (6 O at a mean 2.00 Å in the crystal) and site 3 of O's 3 kinds (3 Ga at a mean 1.87 Å in the crystal)", "method": "Every value is calculated by DFT, and not measured, in our plane-wave PAW DFT code. Each is under its method's name: the screened hybrid HSE06; DD-r²SCAN, which is r²SCAN with a share of 1/ε∞ = 0.265 of unscreened exact exchange; the middle-range hybrid HISS; or plain r²SCAN, whose gap is too narrow. The cell has 170 sites, on r²SCAN's lattice, with one mean-value k-point and smooth cutoffs centred on 510 eV (HSE06 and HISS) and 540 eV (DD-r²SCAN and r²SCAN). Each charge's start came from a search of many sites, shapes and spins in r²SCAN and HSE06, on an earlier build. HSE06 relaxed those starts. To find two states that a downhill path joins, one charge's structure is then given the other charge and relaxed. Each method relaxed both states at those spins, and followed each along the line through the minima, with closed shells kept unpolarised. Lower electronic states were searched for at both minima's structures, and not at the other points. The points take a looser SCF tolerance than the default, which moved a test's energy by under 0.2 meV. Where the carrier leaves its orbital on the defect, the difference of the two curves is extended as a straight line. Levels have Kumagai and Oba's correction (Phys. Rev. B 89, 195205), and count from that method's own band edges. The ions beyond the cell are added, as a second vibration that a point charge displaces, to the relaxation energies, Huang–Rhys factors, light, barriers and cross-sections. Cross-sections follow Alkauskas, Yan and Van de Walle (Phys. Rev. B 90, 075202), on each method's anharmonic curves. All take HSE06's electron–phonon coupling with the bands within 26 meV of the edge, uncorrected for the cell's charge, and a point charge's Sommerfeld factor at HSE06's harmonic mean mass. That analysis is by our own code. There is no spin–orbit coupling, dispersion term, vibrational entropy or narrowing of the gap by vibrations.", "lab_check": {"result": "This kind missed most of the marks that were set before it was compared with measurements. Only its levels passed. The figures are HSE06's, mostly for Si, Ge and GaN, and no gate oxide or silicon nitride was checked.", "levels": "Passed in HSE06 and DD-r²SCAN, and missed in the other two. 55 of 57 were found, and missed by 0.13 eV on average (10% of the gap), and by up to 0.67. DD-r²SCAN's missed by 0.13, HISS's by 0.18 and r²SCAN's by 0.28. Differences within a host missed by 0.14 eV, which is 90% of their mean size, though those over 0.2 eV had the right sign in 93% of pairs. The only three in oxides (Ga₂O₃ and ZnO) were all about 0.4 eV too shallow (34 to 71% of their depth). HSE06's gaps of GaN and AlN are 8% too narrow, and the other hybrids' 5 to 16% too wide. Oxides' gaps may be further off.", "relaxation_energies": "Missed. 20 were too large by 0.17 eV on average (53% of the measured mean), as an offset and not a factor, and the other hybrids' were larger still. In GaN about 0.07 eV of that comes from how the measured ones are defined. Changes within a host were good to 28%, and those over 0.1 eV had the right sign in 96% of pairs. Ten phonon energies were 37% too low, largely as they leave out the ions beyond the cell.", "light": "Missed. All 16 energies were too low, by 0.45 eV on average (17%; DD-r²SCAN's missed by 12% and HISS's by 11%) and by up to 1.3 in ZnO, though changes over 0.2 eV within a host all had the right sign. Ten widths in GaN were within 11% on average, but their order was unreliable.", "cross_sections": "Missed badly. 30 of 44 got a value. The 16 that release under three times their relaxation energy were off by a median factor of 10, and by up to 10⁵. The other 14 were off by a median factor of about 6,000, and by up to 10¹⁰ or more, nearly all too low, as were all 7 at attractive centres.", "barriers": "Missed. The cross-sections' own had a value for only 11, which missed by 0.02 eV on average, or as much as their size. Of the 16 classical barriers on the curves, 8 were under 0.1 eV, and the rest were 0.12 to 2.3 eV. So a high barrier or a small cross-section here doesn't show that the real capture is slow."}, "known_error": "A random sample, of 69 levels of 25 defects, was repeated in HSE06 in a cell about twice as large, at one k-point. In gaps over 2 eV the levels moved by 0.3% of the gap on average, the relaxation energies by 1.5% of their mean and the barriers by 5% of theirs. In narrower gaps those were 1.3%, 7% and 27%, the last mostly in a few cases. Cross-sections typically moved under twofold, but at worst by over 10⁵ (in Ge). By the later, fuller set of those repeats, about one in nine distances between the minima, and one in seven Huang–Rhys factors, moved by 10% or more. Searching 26 crossings in all coordinates changed their barriers by about 20% of their mean, and lowered 5 by over 0.1 eV. In a small cell, VASP's HSE06 repeated 172 sums of the two relaxation energies to 0.3% of their mean in the wider gaps, and to 0.5% in the narrower. In one more it ended in another electronic state, and was 55% higher. A barrier that rests on an extended curve is rough. Searching 61 defects again, with three times the random moves, found a lower state at 7 of their 183 stable charges (4%).", "definitions": "Q is the mass-weighted distance along the straight line from the higher charge's minimum (x = 0) to the lower's (x = 1). A charge's relaxation energy is its energy at the other's structure above its own minimum. Its phonon energy is from the cell's curvature along Q about that minimum, and its Huang–Rhys factor counts the phonons in its relaxation. A barrier on the curves is the least classical energy at which the two states meet, with the carrier at its band's edge. Tunnelling or a crossing off the line can make a real activation energy far lower, and a repulsive centre's field adds to it. Marcus's is (released − λ)²/4λ, for the mean relaxation energy λ, where the two are within twofold. A capture is inverted if it releases more than the final charge's relaxation energy. Light's energies are vertical ones, between the level and that band's edge. They're given where they lie in the gap and both charges keep the carrier on the defect, and don't show that it glows. A width is at half height, for a Gaussian. It takes one vibration along the line for all those in the cell, and so is narrower than they would give wherever soft and stiff ones both take part. A cross-section is for direct capture by many phonons alone, into one final structure, and is the coefficient over √(3kT/m), with the density-of-states mass. It leaves out capture through excited or hydrogen-like states, other vibrations, Auger capture and light, so a real one can be far larger. The carrier is taken to be in its band, though many oxides trap holes by themselves. A host's atom between the sites, with an empty site beside it, has sometimes just swung aside by about 1 Å, with its bonds whole. A small v is a vacancy.", "notes_with_values_in_HSE06_unless_they_name_another_method": ["In this host HSE06 traps a hole with no defect, about 0.24 eV from its band's edge. So a defect binds one only by as much as its level is deeper than that.", "Some of these results are doubtful; see the notes after them."], "band_gap_eV": {"HSE06": 4.21, "DD-r²SCAN": 5.54, "HISS": 5.39, "r²SCAN": 3.02}, "level_above_valence_band_eV": {"HSE06": 2.57, "DD-r²SCAN": 3.37, "HISS": 3.26, "r²SCAN": 1.72}, "distance_between_the_minima_u½Å": {"HSE06": 3.28, "DD-r²SCAN": 3.41, "HISS": 3.45, "r²SCAN": 3.15}, "longest_move_of_an_atom_Å": {"HSE06": 0.24, "DD-r²SCAN": 0.25, "HISS": 0.26, "r²SCAN": 0.23}, "part_of_each_relaxation_energy_from_ions_beyond_the_cell_eV": 0.3, "states": [{"charge": -1, "net_spin_μB": 1, "structure_in_HSE06": "One Li lies 0.30 Å from a 6-fold site of Ga, with 5 O at 1.92 to 2.26 Å. A 3-fold site of O is empty, 2.22 Å from the Li.", "relaxation_energy_eV": {"HSE06": 1.25, "DD-r²SCAN": 1.38, "HISS": 1.45, "r²SCAN": 1.07}, "phonon_energy_meV": {"HSE06": 26, "DD-r²SCAN": 27, "HISS": 27, "r²SCAN": 25}, "Huang_Rhys_factor": {"HSE06": 40.0, "DD-r²SCAN": 45.0, "HISS": 46.0, "r²SCAN": 34.0}}, {"charge": -2, "net_spin_μB": 0, "structure_in_HSE06": "One Li lies on a 6-fold site of Ga, with 5 O at 1.93 to 2.26 Å. A 3-fold site of O is empty, 2.20 Å from the Li. Of the host's other atoms, these have drawn together: Ga–Ga from 3.04 to 2.48 Å.", "relaxation_energy_eV": {"HSE06": 1.43, "DD-r²SCAN": 1.54, "HISS": 1.62, "r²SCAN": 1.29}, "phonon_energy_meV": {"HSE06": 33, "DD-r²SCAN": 33, "HISS": 34, "r²SCAN": 32}, "Huang_Rhys_factor": {"HSE06": 38.0, "DD-r²SCAN": 41.0, "HISS": 43.0, "r²SCAN": 34.0}}], "electron_capture": {"reaction": "Li_Ga–v_O(-1) + e⁻ → Li_Ga–v_O(-2)", "centre": "repulsive", "energy_released_eV": {"HSE06": 1.64, "DD-r²SCAN": 2.17, "HISS": 2.13, "r²SCAN": 1.3}, "barrier_on_the_curves_eV": {"HSE06": 0.01, "DD-r²SCAN": 0.07, "HISS": 0.04, "r²SCAN": 0.0}, "Marcus's_barrier_eV": {"HSE06": 0.02, "DD-r²SCAN": 0.09, "HISS": 0.06, "r²SCAN": 0.0}, "emitted_light_eV": {"HSE06": 0.21, "DD-r²SCAN": 0.63, "HISS": 0.51}, "absorbed_light_that_frees_the_carrier_eV": {"HSE06": 2.89, "DD-r²SCAN": 3.55, "HISS": 3.58, "r²SCAN": 2.37}, "direct_multiphonon_cross_section_at_300_K_cm²": {"HSE06": 3.3e-15, "DD-r²SCAN": 7e-16, "HISS": 1.4e-15, "r²SCAN": 3.6e-15}, "its_range_among_the_hybrids_in_decades": 0.7, "in_HSE06": {"coupling_eV_per_u½Å": 0.11, "coupling_taken_at": "Li_Ga–v_O(-2)", "Sommerfeld_factor_at_300_K": 0.029, "coefficient_at_300_K_cm³_per_s": 7.3e-08, "cross_section_cm²": {"150 K": 1.2e-15, "450 K": 4.6e-15}, "its_activation_energy_near_300_K_eV": 0.03}}, "hole_capture": {"reaction": "Li_Ga–v_O(-2) + h⁺ → Li_Ga–v_O(-1)", "centre": "attractive", "energy_released_eV": {"HSE06": 2.57, "DD-r²SCAN": 3.37, "HISS": 3.26, "r²SCAN": 1.72}, "barrier_rests_on_an_extended_curve_in": "HSE06 and r²SCAN", "Marcus's_barrier_eV": {"HSE06": 0.28, "DD-r²SCAN": 0.62, "HISS": 0.49, "r²SCAN": 0.06}, "emitted_light_eV": {"HSE06": 1.32, "DD-r²SCAN": 1.99, "HISS": 1.81, "r²SCAN": 0.65}, "its_width_at_0_K_eV": {"HSE06": 0.51, "DD-r²SCAN": 0.53, "HISS": 0.55, "r²SCAN": 0.46}, "absorbed_light_that_frees_the_carrier_eV": {"HSE06": 4.0, "DD-r²SCAN": 4.91, "HISS": 4.88, "r²SCAN": 3.01}, "doubts_on_the_cross_section": "An attractive centre often captures much faster through its hydrogen-like states.", "direct_multiphonon_cross_section_at_300_K_cm²": {"HSE06": 4.5e-18, "DD-r²SCAN": 1.8e-22, "HISS": 9e-21, "r²SCAN": 8.7e-15}, "its_range_among_the_hybrids_in_decades": 4.4, "in_HSE06": {"coupling_eV_per_u½Å": 0.0095, "coupling_taken_at": "Li_Ga–v_O(-1)", "Sommerfeld_factor_at_300_K": 56.0, "coefficient_at_300_K_cm³_per_s": 2.7e-11, "cross_section_cm²": {"150 K": 1.8e-18, "450 K": 1.6e-17}, "its_activation_energy_near_300_K_eV": 0.07}}, "agreement_between_methods": {"the_level_lies": {"in the gap's upper half": "HSE06, DD-r²SCAN, HISS and r²SCAN"}, "the_lower_barrier_on_the_curves_is": {"the electron's": "HSE06, DD-r²SCAN, HISS and r²SCAN"}, "the_electron's_capture_is": {"inverted": "HSE06, DD-r²SCAN, HISS and r²SCAN"}, "the_hole's_capture_is": {"inverted": "HSE06, DD-r²SCAN, HISS and r²SCAN"}, "range_of_λ_among_the_hybrids_as_percent_of_its_mean": 13}, "atoms_in_HSE06": {"orbital_that_takes_the_carrier": "By Löwdin's projections at x = 0.5 and one k-point, which can make like atoms differ, it has 28% on Ga1 (mostly p), 28% on Ga2 (mostly p), 6% on O6 (mostly p), 6% on O7 (mostly p), 5% on O9 (mostly p) and 5% on O8 (mostly p), and 5% on the half of the atoms that is furthest from the defect.", "bonds_and_near_distances_that_change_most_Å_from_-1_to_-2": ["Ga2–Ga1 2.891 → 2.477", "Ga1–Li1 3.601 → 3.383", "Ga2–Li1 3.603 → 3.386", "Ga1–O8 1.854 → 1.950", "Ga2–O9 1.854 → 1.949", "Ga1–O6 1.820 → 1.892", "Ga2–O7 1.820 → 1.892", "O8–Ga3 2.104 → 2.044"], "shortest_distances_between_a_vacancy's_neighbours_Å": ["Ga–Ga 2.89 → 2.48 (3.04 in the perfect crystal)", "Ga–Li 3.60 → 3.38 (3.33 in the perfect crystal)", "Ga–Li 3.60 → 3.39 (3.33 in the perfect crystal)"], "columns": "atom | place at x = 0, in Å from the defect's middle | move to x = 1, in Å | moments at x = 0 and 1, in μB | Bader charges likewise", "nearest_atoms": ["Li1 | 1.10 0.00 0.13 | -0.03 0.00 0.00 | 0.02 0.00 | 0.90 0.90", "Ga1 | -2.15 1.44 -0.45 | 0.12 -0.20 0.03 | 0.28 0.00 | 1.60 1.35", "Ga2 | -2.15 -1.45 -0.45 | 0.12 0.21 0.03 | 0.28 0.00 | 1.60 1.35", "O1 | 2.82 0.00 0.98 | -0.01 0.00 0.00 | 0.00 0.00 | -1.37 -1.37", "O4 | 0.67 1.62 1.64 | 0.00 -0.01 0.00 | 0.00 0.00 | -1.36 -1.36", "O5 | 0.67 -1.63 1.64 | 0.00 0.01 0.01 | 0.00 0.00 | -1.36 -1.36", "O6 | -2.55 1.49 -2.22 | -0.01 0.02 0.01 | 0.06 0.00 | -1.32 -1.35", "O7 | -2.55 -1.50 -2.22 | -0.01 -0.01 0.01 | 0.06 0.00 | -1.32 -1.35", "O8 | -3.44 1.50 0.88 | -0.01 0.02 0.01 | 0.05 0.00 | -1.33 -1.35", "O9 | -3.44 -1.50 0.88 | -0.01 -0.02 0.01 | 0.05 0.00 | -1.33 -1.35", "Ga3 | -3.60 3.05 2.30 | 0.00 -0.03 -0.03 | 0.00 0.00 | 2.05 2.04", "Ga4 | -2.09 -4.51 -0.42 | 0.01 0.07 0.01 | 0.00 0.00 | 1.97 1.97"]}, "curves_in_HSE06": {"columns": "x | Q in u½Å | the cell's energy in eV above its own minimum, of Li_Ga–v_O(-1) | of Li_Ga–v_O(-2). Brackets mark a point that the curve leaves out, as one charge's electrons are changing their state there or before it, and a dash one that wasn't obtained.", "points": ["-2.06 | -6.76 | 2.195 | –", "-1.36 | -4.47 | 1.334 | (3.890)", "-0.85 | -2.79 | 0.575 | (2.979)", "-0.39 | -1.29 | 0.130 | 1.976", "0.00 | 0.00 | 0.000 | 1.131", "0.25 | 0.82 | 0.056 | 0.673", "0.50 | 1.64 | 0.230 | 0.316", "0.75 | 2.46 | 0.528 | 0.083", "1.00 | 3.28 | 0.956 | 0.000", "1.33 | 4.36 | 1.721 | 0.163", "1.62 | 5.33 | (2.549) | 0.627", "1.91 | 6.26 | – | 1.433", "2.18 | 7.16 | – | 2.643"]}, "host_crystal": {"primitive_cell_Å": ["0.0000 3.0398 0.0000", "-1.3888 0.0000 5.6410", "6.1283 -1.5199 0.0022"], "supercell_matrix": [[-2, -2, -1], [-4, 1, 0], [1, -1, -2]], "nearest_image_Å": 12.6, "means_over_directions_in_r²SCAN": {"optical_permittivity": 3.78, "static_permittivity": 11.0, "mean_longitudinal_optical_phonon_meV": 80}, "masses_of_one_band_and_valley_in_HSE06": {"electron": {"density_of_states": 0.27, "harmonic_mean": 0.27}, "hole": {"density_of_states": 3.7, "harmonic_mean": 3.6}}}, "notes_on_the_results": {"notes_with_values_in_HSE06_unless_they_name_another_method": ["This Li_Ga–v_O(-1) lies 0.32 eV above the lowest that was found at that charge, which lies on site 1 of O's 3 kinds (3 Ga at a mean 1.91 Å in the crystal) and site 2 of Ga's 2 kinds (6 O at a mean 2.00 Å in the crystal). The level between the two charges' lowest states, which needs a change of site, is at 2.89 eV from the valence band's edge.", "Li_Ga–v_O(-1) is never the lowest charge (a negative U), by at least 0.68 eV: 0 and -2 are equal at 3.57 eV from the valence band's edge, though their lowest states and its own aren't all on one kind of site."]}, "run_times": ["HSE06 relaxation and search for lower electronic states in our DFT code, 4 runs (169 atoms): 21 to 34 s each on one H100.", "HSE06 in our DFT code: both charges' relaxations, the points of both curves, and the searches for lower electronic states (169 atoms): 181 s on one H100.", "HSE06 relaxation of the perfect supercell, and band edges in the primitive cell, in our DFT code (170 atoms): 19 s on one H200.", "HSE06 electron–phonon couplings with the band edges in our DFT code (169 atoms): 165 s on one H100.", "DD-r²SCAN in our DFT code: both charges' relaxations, the points of both curves, and the searches for lower electronic states (169 atoms): 228 s on one H100.", "DD-r²SCAN relaxation of the perfect supercell, and band edges in the primitive cell, in our DFT code (170 atoms): 17 s on one H200.", "HISS in our DFT code: both charges' relaxations, the points of both curves, and the searches for lower electronic states (169 atoms): 232 s on one H100.", "HISS relaxation of the perfect supercell, and band edges in the primitive cell, in our DFT code (170 atoms): 51 s on one H200.", "r²SCAN in our DFT code: both charges' relaxations, the points of both curves, and the searches for lower electronic states (169 atoms): 880 s on 32 vCPUs (AMD EPYC 9755).", "r²SCAN relaxation of the perfect supercell, and band edges in the primitive cell, in our DFT code (170 atoms): 20 s on 32 vCPUs (AMD EPYC)."]}